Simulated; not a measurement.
{"formula": "Li3UO4", "space_group": "I4/mmm", "property": "orbital make-up of the electronic states", "method": {"name": "r²SCAN+U (U = 1 eV on uranium), with Löwdin's projections of the states", "program": "dft", "known_error": "We haven't tested it with a U on an f shell, and without a U another choice of orbitals often changes a share by 10 to 60% of itself, and typically moves a centre by 0.1 eV, or by 0.3 for an early metal's d and 0.7 for a metal's p."}, "notes": ["The DFT code projects the states on free atoms' orbitals, made orthogonal by Löwdin's method, and our own script averages over energy, so counts and shares are approximate.", "A shell's centre is the mean energy of the middle 80% of its filled states, over all its element's atoms, and its marks are the means around their 10% and 90% points. Its count includes its share of the bonds, so a formally empty shell has one too.", "What a shell has below the lowest energy that is counted, as in the 2s bands of N, O and F, is left out, so its count can be short.", "Energies are from the valence-band top, and states are counted down to −12 eV. A shell may have gaps between its marks, so its centre is a mean and needn't be a level. Weight in a distant band can pull a mark far out, and the centre too.", "The U lowers the filled states of the shell that it acts on and raises the empty ones, so these figures depend on its size.", "In reality the 5f states of U are much changed by spin–orbit coupling and by correlation, which are left out, so their figures are only a rough guide.", "The shares of the highest filled and the lowest empty state are means over any states that are degenerate with them. Those within 0.3 eV can differ, since a flatter band nearby can outweigh that state.", "The rest of the states lies in shells that aren't named, such as most elements' outer s, or in no orbital, as between the atoms. Most metals' empty p shells aren't projected on, so their neighbours' counts and shares take in part of that weight.", "The d shell of U is wide enough to take in part of the neighbours' states, so its weight in the filled states can be too high.", "The remaining notes are on the crystal's structure and ground state.", "The ground state's moments on uranium are the spins alone, without the orbital moments that spin–orbit coupling brings. The real moments on uranium, and their order, may be quite different, or they may vanish.", "In our tests on UO₂, CeO₂ and CeF₃, the gap in r²SCAN+U was about 1 to 3 eV too narrow (against the measured gaps in Chen and Kaltsoyannis, J. Phys. Chem. C 126, 11426, 2022; Lukens et al., Chemical Science, 2023; and Itoh et al., Journal of Luminescence, 2009).", "With spin–orbit coupling a gap in r²SCAN+U is usually too narrow, so it needn't be nearer the real one than the gap without.", "r²SCAN+U can choose the wrong magnetic order, or give one to a crystal that really has none."], "caution": "The crystal's structure or ground state is in some doubt; see the notes after the results.", "structure": {"cell": {"a": 4.473, "c": 8.368}, "sites": [["Li", "2a", 0, 0, 0], ["Li", "4d", 0, 0.5, 0.25], ["U", "2b", 0, 0, 0.5], ["O", "4c", 0, 0.5, 0], ["O", "4e", 0, 0, 0.2601]], "relaxed_in": "r²SCAN+U (U = 1 eV on uranium)", "starting_structure": "a calculated one from the Materials Project"}, "values": {"filled_shells": {"U 6d": {"electrons_per_atom": 1.7, "centre_eV": -4.44, "lower_mark_eV": -5.2, "upper_mark_eV": -3.1}, "U 5f": {"electrons_per_atom": 2.6, "centre_eV": -1.69, "lower_mark_eV": -3.9, "upper_mark_eV": 0.0}, "O 2p": {"electrons_per_atom": 4.8, "centre_eV": -3.28, "lower_mark_eV": -4.8, "upper_mark_eV": -1.9}}, "shares_within_0.3_eV_of_the_valence_band_top_percent": {"U 5f": 99, "O 2p": 1}, "shares_within_0.3_eV_of_the_conduction_band_bottom_percent": {"U 5f": 93, "O 2p": 3, "U 6d": 1, "the rest": 3}, "shares_of_the_highest_filled_state_percent": {"U 5f": 99, "O 2p": 1}, "shares_of_the_lowest_empty_state_percent": {"U 5f": 93, "O 2p": 1, "the rest": 5}}, "ground_state": {"method": "r²SCAN+U", "program": "dft", "energy_above_hull_meV_per_atom": 0, "magnetic_order": "antiferromagnetic"}, "notes_on_the_results": {"notes": ["The remaining notes are on the crystal's structure and ground state.", "The electrons with a U may settle in several states, and this is the lowest that a search found in this cell."]}, "run_times": {"this_property": ["r²SCAN+U single point with density of states (16 atoms, 100 k-points, 1,089-point k-mesh for the density of states, spin-polarised): 19 s on 16 vCPUs (AMD EPYC)."]}}